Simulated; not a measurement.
{"film": "amorphous SnO₂", "defect": "one added H", "series": "Added H atoms in amorphous SnO₂, from site to site", "method": "Plane-wave PAW DFT in our DFT code, at the one k-point (¼, ¼, ¼) and at the film's own fixed lattice. r²SCAN found the structures, with the middle of a smooth cutoff at 330 eV in the searches and then at 540 eV. HSE06, DD-PBE0 and HISS are single points at those structures, at 510 eV. DD-PBE0 has 1/ε∞ = 0.259 of exact exchange, by the film's calculated ε∞, and HISS is a double range-separated hybrid. An even number of electrons was relaxed without spin, and then tested for a lower magnetic state in r²SCAN, but in the hybrids only at saddles with a narrow gap. \"HSE06, relaxed\" is no single point, but has each structure converged again in HSE06. At each charge DFT relaxed starting structures about the site, and for a full shell that stayed there a learned potential proposed more. The lowest form at the site was taken, which needn't be the lowest in the cell. Where hops were searched, it then settled, step by step, into any lower minimum that it reaches with its electrons kept, either over less than 0.2 eV or, if that minimum is no hop away, by a way no higher than its lowest hop. Values are for the settled form unless they say otherwise. H was searched throughout one sphere, of radius 3.5 Å about an O, so its forms lie at different places. At +1 it's a hydroxyl. At −1 it was searched as H⁻ on metal, and separately as a hydroxyl beside two electrons that metals trap within 4.2 Å of the H, and a level takes the lower of those in each method unless it says otherwise. That second search mostly began by drawing two metals together as the O between them made way, or by making room for a lone pair on any Sn, Sb or Ge. It had no learned potential, hops or settling, so how fast its form arises is unknown, and charge 0 wasn't started from it. A hop moves an O or H by over 1.5 Å to another site, or changes what an H is bonded to. It keeps any trapped electrons at every minimum and saddle on its way, and in r²SCAN has a barrier back of at least 0.15 eV. Its barrier is r²SCAN's highest saddle over the start, with no zero-point energy or correction for images. Where it has several, those within 0.1 eV of that one were tested too, and some lower ones, as where its prefactor is large. Its rate adds the waiting time over any of them that lengthens the wait by a quarter or more in some method. An untested one may still be the slowest. A rate is along that one way, and counts no time in any minimum but the start. A hop's end may fall further. A single hop may be undone, so these aren't the activation energies of diffusion. Climbing-image nudged elastic bands (NEBs) ran towards the likeliest neighbouring minima. A saddle was sought at each hump, and any that converged was relaxed down both sides, until saddles, or NEBs with no hump, joined the two ends, or a few rounds had run. The lowest hops found are given, with each sort of end in turn. Rates are from harmonic transition-state theory with quantum modes and no thermal expansion, times Skodje and Truhlar's tunnelling factor for a parabolic barrier. A prefactor is one saddle's rate divided by exp(−barrier/kT), so it includes the zero-point energy, which the barrier leaves out. Every method's rate has r²SCAN's prefactor, in which any other mode within 15 cm⁻¹ of zero counts as 15. The modes are the whole cell's, at the lower cutoff. Structures and charges are r²SCAN's. A metal counts as bonded to O and to H within 2.6 and 2.35 Å for Sn. A bond to O is broken or made if it passes that by 0.15 Å on both sides. Coordinates are in Å from the O, the vacant site, the H or the middle of two H.", "film's_making": "The film is modelled by 6 cubic and periodic cells of 156 atoms, with no surface and no hydrogen of their own. They're fully oxidised (Sn at +4), so no cation dopes them, and they have no carriers. A learned potential cooled each from a melt, at 30 K/ps from 1,900 to 700 K, at no pressure. r²SCAN relaxed the cells to zero pressure, though a cube keeps a shear stress, mostly of 1 to 2 GPa, and aged them: it put a vacancy (neutral, and +2) or a proton at each O, or a hydride beside each metal atom, relaxed, undid that and relaxed again, and kept forms that were over 0.04 eV lower with no O–O or metal–metal bond. A wider search can still find lower ones. A sputtered or ALD film isn't made so, and its structure may differ.", "known_errors": "A random sample of defects was repeated, across some tens of amorphous oxides of In or Sn with various other cations. At the same structures, 55 r²SCAN barriers differed in VASP by 0.04 eV (root mean square; 5% of their mean). Against the RPA at the same structures, 227 barriers differed by 14% of their mean in r²SCAN, 8% in HSE06, 7% in DD-PBE0 and 18% in HISS (root mean squares). On average r²SCAN's were 7% lower, and HISS's 7% higher. The following tests are of the same methods in amorphous In–Ga–Zn oxides, and not in this film. At 34 sites r²SCAN's search was repeated with twice the effort and another seed. Of their 50 lowest barriers, 37 stayed within 0.05 eV. The rest moved by a median of 24%, and three several-fold, mostly as the defect began in another form. At the full cutoff and with opposite finite differences, 12 hops' r²SCAN prefactors moved by 0.08 of a decade (root mean square; 20%), but the harmonic approximation itself wasn't tested. Converged again in cells eight times as large, in r²SCAN at the lower cutoff, 61 barriers moved by 0.10 eV (root mean square; 12% of their mean), and most where the defect rearranges the film widely. Nine more had saddles whose filled level lay over r²SCAN's conduction edge or within 0.3 eV of it, and at least four of those ionised. Even with their electrons kept at the defect, the nine fell by 25% on average (17% in HSE06 at those structures), and two by over 75%. ", "lab_check": "Nothing that this method gives for defects in this film has been checked against measurements. Against six measured amorphous oxides with Sn or Mg, HSE06's gaps were on average 31% too narrow, and HISS's and DD-PBE0's 12 and 15% off (root mean squares). What follows is of the same method in oxides of In, Ga and Zn alone. We found no measurement of single hops in a film, or of H⁻'s, so only H⁺'s long-range diffusion was tested. For H⁺ in crystalline In₂O₃, HSE06's diffusivity at 450 °C was 6 times the measured one, within our bar of 30 times, but its activation energy was 44% (0.21 eV) too high, which misses our bar of 25%. In amorphous InGaZnO₄, HSE06's diffusivity (a geometric mean of eight cells) was off from four measured ones by a factor of 12 (from the logarithms' root mean square), within the bar of 30, being about 12 times too low at 100 °C and 19 times too high at 400. Its activation energy was 54% (0.44 eV) over the slope through those four, which misses the bar of 25%, and the other methods' were 46 to 68% over. The search was widened after the first comparison, in which HSE06 had a factor of 14 and 61%. The four are from one study, by way of a later paper's figure, of films rich in H whose ratio we took to be 1:1:1, and don't lie on one line: deuterium's slope up to 200 °C is 0.89 eV, and H's from 300 °C is 1.29. In crystalline ZnO, where we set no bar as measured slopes disagree, HSE06's diffusivity at 300 °C was about 85 times two measured ones, which traps may lower. Models of films' anneals and transistors' drift that were built on like calculations have missed their tests against measurements.", "cell": {"atoms": "Sn52 O104", "side_Å": 12.63, "film's_density_g/cm³": 6.41}, "site": "cell 2, site 149, an O that was chosen at random, apart from its cell's others", "charges": [{"charge": "+1", "start": {"hydrogen_is": "a hydroxyl", "hydrogen": [{"nearest_O_Å": 0.977, "next_O_Å": 2.17, "between_those_O_Å": 3.1, "nearest_O's_metals": "Sn at 2.16 Å (6 O), Sn at 2.20 Å (5 O), Sn at 2.48 Å (7 O)", "Bader_charge_e": 0.62}]}, "search": "17 relaxations at neighbouring places, 20 NEBs and 25 saddles", "hops": [{"hop": "the proton moves to another O", "saddles_on_the_way": 1, "H_moves_Å": [1.23], "film's_change": {"furthest_move": "O by 0.48 Å", "bonds_broken": "1 Sn–O", "bonds_made": "1 Sn–O"}, "saddle": {"its_unstable_mode_moves_most": "H", "hydrogen": [{"nearest_O_Å": 1.169, "next_O_Å": 1.26, "between_those_O_Å": 2.4, "nearest_O's_metals": "Sn at 2.16 Å (5 O), Sn at 2.24 Å (6 O), Sn at 2.27 Å (6 O)", "Bader_charge_e": 0.64}], "atoms_within_3.5_Å_of_the_moving_H_xyz": "H 0.00 0.00 0.00; O -0.91 -0.49 0.54; O 1.19 0.25 -0.34; Sn 0.70 -1.21 1.97; O -0.15 2.49 -0.42; O 0.20 0.66 2.58; O -0.05 -2.29 -1.45; Sn -1.96 -1.75 -0.86; Sn 1.48 1.96 -1.55; Sn -1.86 0.39 2.37; Sn 3.01 -0.59 -0.53; O -2.54 -0.13 -1.82; O 0.67 0.63 -2.99; O 2.68 -1.19 1.41; O 0.30 -3.09 1.45", "imaginary_wavenumber_cm⁻¹": 744}, "end": {"hydrogen_is": "a hydroxyl", "hydrogen": [{"nearest_O_Å": 1.005, "next_O_Å": 1.58, "between_those_O_Å": 2.55, "nearest_O's_metals": "Sn at 2.03 Å (5 O), Sn at 2.12 Å (6 O)", "Bader_charge_e": 0.65}]}, "end_over_the_start_eV": {"r²SCAN": 0.15, "HSE06": 0.12, "DD-PBE0": 0.12, "HISS": 0.09, "HSE06, relaxed": 0.12}, "barrier_eV": {"r²SCAN": 0.31, "HSE06": 0.3, "DD-PBE0": 0.31, "HISS": 0.33, "HSE06, relaxed": 0.3}, "barrier's_range_across_methods": {"eV": 0.03, "percent_of_their_mean": 10}, "zero-point_change_eV": -0.11, "rates": {"100 °C": {"prefactor_THz": 53.0, "log10_of_the_rate_per_second": {"r²SCAN": 9.6, "HSE06": 9.7, "DD-PBE0": 9.6, "HISS": 9.3, "HSE06, relaxed": 9.7}, "range_in_decades": 0.4, "H's_rate_over_D's": 3.9}, "250 °C": {"prefactor_THz": 18.0, "log10_of_the_rate_per_second": {"r²SCAN": 10.3, "HSE06": 10.4, "DD-PBE0": 10.3, "HISS": 10.1, "HSE06, relaxed": 10.4}, "range_in_decades": 0.3, "H's_rate_over_D's": 2.7}, "400 °C": {"prefactor_THz": 9.9, "log10_of_the_rate_per_second": {"r²SCAN": 10.7, "HSE06": 10.8, "DD-PBE0": 10.7, "HISS": 10.5, "HSE06, relaxed": 10.8}, "range_in_decades": 0.2, "H's_rate_over_D's": 2.3}}}, {"hop": "the proton moves to another O", "saddles_on_the_way": 1, "H_moves_Å": [1.94], "film's_change": {"furthest_move": "Sn by 0.72 Å", "move_over_0.5_Å": "1 Sn and 2 O", "bonds_broken": "1 Sn–O", "bonds_made": "1 Sn–O"}, "saddle": {"its_unstable_mode_moves_most": "H", "hydrogen": [{"nearest_O_Å": 1.177, "next_O_Å": 1.27, "between_those_O_Å": 2.43, "nearest_O's_metals": "Sn at 2.04 Å (6 O), Sn at 2.26 Å (6 O), Sn at 2.29 Å (6 O)", "Bader_charge_e": 0.63}], "atoms_within_3.5_Å_of_the_moving_H_xyz": "H 0.00 0.00 0.00; O -0.73 0.88 -0.27; O 0.63 -0.99 0.49; O -0.38 -0.94 -1.93; Sn 0.28 -0.48 2.44; Sn 0.36 2.36 -1.15; Sn 0.14 -2.52 -0.84; O -1.77 -0.42 2.01; O 2.12 1.66 -0.38; Sn -2.34 -0.22 -1.48; O -0.18 1.53 2.42; Sn -2.10 1.57 1.40; O -2.54 -2.10 -0.99; O -3.34 0.84 -0.09; O 2.38 -0.14 2.54; O 0.75 1.54 -3.04", "imaginary_wavenumber_cm⁻¹": 662}, "end": {"hydrogen_is": "a hydroxyl", "hydrogen": [{"nearest_O_Å": 1.014, "next_O_Å": 1.46, "between_those_O_Å": 2.46, "nearest_O's_metals": "Sn at 1.98 Å (6 O), Sn at 2.12 Å (6 O)", "Bader_charge_e": 0.65}]}, "end_over_the_start_eV": {"r²SCAN": 0.02, "HSE06": -0.02, "DD-PBE0": -0.02, "HISS": -0.02, "HSE06, relaxed": -0.02}, "barrier_eV": {"r²SCAN": 0.4, "HSE06": 0.37, "DD-PBE0": 0.37, "HISS": 0.37, "HSE06, relaxed": 0.36}, "barrier's_range_across_methods": {"eV": 0.04, "percent_of_their_mean": 11}, "zero-point_change_eV": -0.11, "rates": {"100 °C": {"prefactor_THz": 150.0, "log10_of_the_rate_per_second": {"r²SCAN": 8.8, "HSE06": 9.2, "DD-PBE0": 9.2, "HISS": 9.1, "HSE06, relaxed": 9.3}, "range_in_decades": 0.5, "H's_rate_over_D's": 3.9}, "250 °C": {"prefactor_THz": 51.0, "log10_of_the_rate_per_second": {"r²SCAN": 9.9, "HSE06": 10.2, "DD-PBE0": 10.1, "HISS": 10.1, "HSE06, relaxed": 10.2}, "range_in_decades": 0.4, "H's_rate_over_D's": 2.7}, "400 °C": {"prefactor_THz": 29.0, "log10_of_the_rate_per_second": {"r²SCAN": 10.5, "HSE06": 10.7, "DD-PBE0": 10.7, "HISS": 10.7, "HSE06, relaxed": 10.8}, "range_in_decades": 0.3, "H's_rate_over_D's": 2.2}}}, {"hop": "the proton moves to another O", "saddles_on_the_way": 1, "H_moves_Å": [1.09], "film's_change": {"furthest_move": "O by 0.17 Å"}, "saddle": {"its_unstable_mode_moves_most": "H", "hydrogen": [{"nearest_O_Å": 1.213, "next_O_Å": 1.35, "between_those_O_Å": 2.56, "nearest_O's_metals": "Sn at 2.09 Å (6 O), Sn at 2.11 Å (6 O), Sn at 2.49 Å (5 O)", "Bader_charge_e": 0.63}], "atoms_within_3.5_Å_of_the_moving_H_xyz": "H 0.00 0.00 0.00; O 0.38 1.09 -0.38; O -0.46 -1.16 0.50; O 2.02 -0.93 -0.19; O -2.52 0.84 -0.32; O 0.84 -0.24 2.54; Sn -1.26 2.10 -1.20; Sn -1.26 -0.58 2.37; Sn 2.15 0.84 -1.51; O -1.87 -1.04 -1.88; Sn 1.48 -1.94 1.63; Sn -1.32 -2.64 -0.88; O -1.74 1.42 2.35; O 1.32 -0.42 -2.96; Sn 1.25 3.13 0.74; O -0.83 1.35 -3.09", "imaginary_wavenumber_cm⁻¹": 1184}, "end": {"hydrogen_is": "a hydroxyl", "hydrogen": [{"nearest_O_Å": 0.991, "next_O_Å": 2.02, "between_those_O_Å": 3.0, "nearest_O's_metals": "Sn at 2.13 Å (6 O), Sn at 2.15 Å (6 O), Sn at 2.39 Å (5 O)", "Bader_charge_e": 0.65}]}, "end_over_the_start_eV": {"r²SCAN": 0.53, "HSE06": 0.57, "DD-PBE0": 0.58, "HISS": 0.65, "HSE06, relaxed": 0.57}, "barrier_eV": {"r²SCAN": 0.78, "HSE06": 0.86, "DD-PBE0": 0.87, "HISS": 1.01, "HSE06, relaxed": 0.86}, "barrier's_range_across_methods": {"eV": 0.23, "percent_of_their_mean": 26}, "zero-point_change_eV": -0.15, "rates": {"100 °C": {"prefactor_THz": 1300.0, "log10_of_the_rate_per_second": {"r²SCAN": 4.6, "HSE06": 3.5, "DD-PBE0": 3.3, "HISS": 1.5, "HSE06, relaxed": 3.5}, "range_in_decades": 3.1, "H's_rate_over_D's": 5.2}, "250 °C": {"prefactor_THz": 300.0, "log10_of_the_rate_per_second": {"r²SCAN": 6.9, "HSE06": 6.2, "DD-PBE0": 6.1, "HISS": 4.7, "HSE06, relaxed": 6.2}, "range_in_decades": 2.2, "H's_rate_over_D's": 3.3}, "400 °C": {"prefactor_THz": 140.0, "log10_of_the_rate_per_second": {"r²SCAN": 8.3, "HSE06": 7.7, "DD-PBE0": 7.6, "HISS": 6.6, "HSE06, relaxed": 7.7}, "range_in_decades": 1.7, "H's_rate_over_D's": 2.6}}}]}, {"charge": "−1", "start": {"hydrogen_is": "H on metal", "hydrogen": [{"nearest_O_Å": 2.313, "its_metals": "Sn at 1.75 Å (6 O)", "Bader_charge_e": -0.34}]}, "search": "22 relaxations at neighbouring places, 11 NEBs and 23 saddles", "ionising": "It can give electrons to the conduction band, as it becomes a hydroxyl. In r²SCAN the lowest such way found has its top 0.53 eV over the start. That is only an upper bound, and has no rate, since the band lies well over its true edge at this k-point. That way is lower than any hop that was found at this charge, so in r²SCAN it would probably ionise first.", "hops": [{"hop": "H moves among the metals", "saddles_on_the_way": 1, "H_moves_Å": [3.29], "film's_change": {"furthest_move": "O by 0.45 Å", "bonds_made": "1 Sn–O"}, "saddle": {"its_unstable_mode_moves_most": "H", "hydrogen": [{"nearest_O_Å": 2.222, "its_metals": "Sn at 1.94 Å (6 O), Sn at 2.16 Å (6 O)", "Bader_charge_e": -0.42}], "atoms_within_3.5_Å_of_the_moving_H_xyz": "H 0.00 0.00 0.00; Sn -1.04 -1.36 0.92; Sn 1.23 1.28 1.23; O -2.19 0.12 -0.36; O 2.03 0.70 -0.60; O -0.21 0.02 2.27; O 0.73 -2.28 0.40; Sn -1.75 0.77 -2.15; Sn 2.57 -1.37 -0.25; O -0.55 2.37 -1.71; O 2.51 -0.43 1.63; O -0.04 0.20 -3.05; Sn 1.44 1.52 -2.35; O -0.20 2.57 1.94; O 1.87 -1.73 -2.06; O -2.18 -2.67 -0.31", "imaginary_wavenumber_cm⁻¹": 324}, "end": {"hydrogen_is": "H on metal", "hydrogen": [{"nearest_O_Å": 2.235, "its_metals": "Sn at 1.71 Å (6 O)", "Bader_charge_e": -0.36}]}, "end_over_the_start_eV": {"r²SCAN": -0.3, "HSE06": -0.28, "DD-PBE0": -0.28, "HISS": -0.28, "HSE06, relaxed": -0.27}, "barrier_eV": {"r²SCAN": 0.69, "HSE06": 0.79, "DD-PBE0": 0.81, "HISS": 1.0, "HSE06, relaxed": 0.79}, "barrier's_range_across_methods": {"eV": 0.31, "percent_of_their_mean": 38}, "zero-point_change_eV": -0.07, "rates": {"100 °C": {"prefactor_THz": 15.0, "log10_of_the_rate_per_second": {"r²SCAN": 3.9, "HSE06": 2.5, "DD-PBE0": 2.3, "HISS": -0.3, "HSE06, relaxed": 2.5}, "range_in_decades": 4.2, "H's_rate_over_D's": 1.5}, "250 °C": {"prefactor_THz": 9.8, "log10_of_the_rate_per_second": {"r²SCAN": 6.4, "HSE06": 5.4, "DD-PBE0": 5.2, "HISS": 3.4, "HSE06, relaxed": 5.4}, "range_in_decades": 3.0, "H's_rate_over_D's": 1.3}, "400 °C": {"prefactor_THz": 8.0, "log10_of_the_rate_per_second": {"r²SCAN": 7.8, "HSE06": 7.0, "DD-PBE0": 6.9, "HISS": 5.4, "HSE06, relaxed": 7.0}, "range_in_decades": 2.3, "H's_rate_over_D's": 1.3}}}]}], "note_on_the_runs": "A run of rough relaxations has up to four, with the time of all and the steps of the longest.", "run_times": ["rough r²SCAN relaxations of a search, in our DFT code, 11 runs (157 atoms): 186 to 1,407 s each on 4 vCPUs (AMD EPYC, Intel Xeon).", "rough r²SCAN bands, with their saddles and descents, in our DFT code, 31 runs (157 atoms): 472 to 9,873 s each on 4 vCPUs (AMD EPYC, Intel Xeon).", "r²SCAN saddle search and single point, in our DFT code, 5 runs (157 atoms): 212 to 747 s each on 8 vCPUs (AMD EPYC, Intel Xeon).", "single points in HSE06, DD-PBE0, HISS, with the search for lower states, in our DFT code, 8 runs (157 atoms): 35 to 100 s each on one H100.", "HSE06 saddle search and single point, in our DFT code, 4 runs (157 atoms): 25 to 29 s each on one H100.", "r²SCAN relaxation and single point, in our DFT code, 4 runs (157 atoms): 157 to 291 s each on 8 vCPUs (AMD EPYC, Intel Xeon).", "HSE06 relaxation and single point, in our DFT code, 4 runs (157 atoms): 21 to 29 s each on one H100.", "the whole cell's rough r²SCAN force constants, by finite differences, in our DFT code, 6 runs (157 atoms): 152 to 173 s each on one H100."]}